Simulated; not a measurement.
{"formula": "SrLaCuTe2Se", "space_group": "Cmcm", "property": "Bader charges", "method": {"name": "r²SCAN+rVV10, with Bader's analysis of the density", "program": "our DFT code", "known_error": "In our tests on over 100 crystals, our DFT code's and VASP's mean charges of an element differed by 0.01 e in the median, and by about 0.3 e at most, in perchlorates, where our DFT code's match a calculation with all the electrons."}, "notes": ["A Bader charge is not an oxidation state: in a salt it's usually smaller, and in an alloy it also counts how the atoms share the space.", "Our own script averages the atoms' charges, and gives any maximum of the density on a bond between two like atoms of a non-metal or metalloid to those atoms.", "The values leave out spin–orbit coupling.", "The remaining notes are on the crystal's structure and ground state.", "r²SCAN+rVV10 puts Cu's and Ag's filled d levels too high, so such a compound's gap is typically 0.6 to 1.1 eV too narrow, and can close.", "With spin–orbit coupling a gap in r²SCAN+rVV10 is usually too narrow, so it needn't be nearer the real one than the gap without."], "structure": {"cell": {"a": 4.362, "b": 14.297, "c": 11.221}, "sites": [["Sr", "4c", 0, 0.2703, 0.25], ["La", "4a", 0, 0, 0], ["Cu", "4c", 0, 0.5283, 0.25], ["Te", "8f", 0, 0.3499, 0.5748], ["Se", "4c", 0, 0.9298, 0.25]], "relaxed_in": "r²SCAN+rVV10", "starting_structure": "a calculated one from the Open Quantum Materials Database"}, "values": {"mean_charges_e": {"Sr": 1.51, "La": 1.73, "Cu": 0.2, "Te": -1.11, "Se": -1.21}, "mean_basin_volumes_Å3": {"Sr": 20.4, "La": 22.0, "Cu": 16.5, "Te": 41.8, "Se": 32.4}}, "ground_state": {"method": "r²SCAN+rVV10", "program": "our DFT code", "energy_above_hull_meV_per_atom": 51, "magnetic_order": "none"}, "run_times": {"this_property": ["Our DFT code, r²SCAN+rVV10 single point with Bader charges (12 atoms, 108 k-points): 62 s on 4 vCPUs (AMD EPYC)."]}}